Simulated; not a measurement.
{"formula": "Ti3TaZn2", "space_group": "Pmmm", "property": "electric field gradients and quadrupole couplings", "method": {"name": "r²SCAN", "program": "dft", "known_error": "In our tests on 74 crystals, none a known magnet or with a U, 83 quadrupole couplings lay typically 10% from the measured ones, but small ones can be far off, and in four salts with nearly degenerate d orbitals Fe's Mössbauer splittings were mostly 1.6 to 3 times too large."}, "notes": ["The gradients are for atoms at rest. Vzz is the tensor's principal value of largest size. A coupling is the size of eQVzz/h, for the isotope's tabulated quadrupole moment Q (Stone, IAEA, INDC(NDS)-0833, 2021). A site's number counts its element's sites in the structure's order.", "Spin–orbit coupling is left out, which can move the gradients at and beside Ta. In our tests it moved some heavy elements' by next to nothing, and Bi's in Bi₂Se₃ by over half.", "The gradients are those of the magnetic state, whose order, uneven filling of the orbitals or slight distortion can give a site a gradient or an asymmetry that the structure's symmetry forbids. Where it makes a site's atoms differ, the largest is given. An NQR line leaves out the hyperfine field of that order, which would split it.", "The remaining notes are on the crystal's structure and ground state.", "r²SCAN can give a metal moments that are too large, or that the real one lacks, and can choose the wrong order."], "caution": "Some of these results are doubtful; see the notes after them.", "structure": {"cell": {"a": 2.973, "b": 3.495, "c": 9.326}, "sites": [["Ti", "1a", 0, 0, 0], ["Ti", "2q", 0, 0, 0.3252], ["Ta", "1h", 0.5, 0.5, 0.5], ["Zn", "2t", 0.5, 0.5, 0.1652]], "relaxed_in": "r²SCAN", "starting_structure": "a calculated one from the Alexandria database"}, "values": {"sites": {"Ti1": {"Vzz_1e21_V_per_m2": 1.21, "asymmetry": 0.89, "isotope": "49Ti", "quadrupole_coupling_size_MHz": 7.22, "highest_NQR_line_MHz": 1.42}, "Ti2": {"Vzz_1e21_V_per_m2": 0.78, "asymmetry": 0.63, "isotope": "49Ti", "quadrupole_coupling_size_MHz": 4.66, "highest_NQR_line_MHz": 0.956}, "Ta": {"Vzz_1e21_V_per_m2": 13.0, "asymmetry": 0.16, "isotope": "181Ta", "quadrupole_coupling_size_MHz": 1000, "highest_NQR_line_MHz": 214}, "Zn": {"Vzz_1e21_V_per_m2": 2.77, "asymmetry": 0.52, "Vzz_axis": "along a (towards a neighbouring Zn)", "isotope": "67Zn", "quadrupole_coupling_size_MHz": 8.18, "highest_NQR_line_MHz": 2.34}}}, "ground_state": {"method": "r²SCAN", "program": "dft", "energy_above_hull_meV_per_atom": 36, "magnetic_order": "antiferromagnetic"}, "notes_on_the_results": {"notes": ["At Ti1, Ti2 and Ta, a coarser mesh of k-points may change the gradient by up to a quarter, or by 0.04 × 10²¹ V/m² where it is small.", "Where the asymmetry is near 1, Vzz's sign and axis say little.", "The remaining notes are on the crystal's structure and ground state.", "The crystal's relaxation began in space group P4/mmm with 6 atoms in the primitive cell, and didn't keep that symmetry."]}, "run_times": {"this_property": ["r²SCAN single point with electric field gradients, 2 runs (12 atoms, spin-polarised): 22 s (480 k-points) and 38 s (960 k-points) on 16 vCPUs (AMD EPYC)."]}}